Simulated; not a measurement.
{"formula": "SrCa3Sn4O12", "space_group": "Pm", "property": "relaxed structure and formation energy", "method": {"name": "r²SCAN", "program": "dft", "known_error": "On oxides and halides in our tests, it missed measured formation enthalpies by 0.07 eV per atom and volumes by 1% on average. Its competing phases and elements may have used any of our builds. Put on one zero, their energies agreed within 0.13 meV per atom in nine of ten, but about one magnetic run in fifty ended in another state."}, "notes": ["A learned potential took the relaxation's first steps, and DFT finished it. No distortion of lower symmetry was looked for, except any that an order of spins or orbitals brings, so the crystal may be unstable against one.", "The values with spin–orbit coupling rest on a further run, with no atom moved. All the others leave it out.", "The hull is built from a list of measured and predicted phases of these elements, in the same method. Most of those were relaxed by a learned potential and then loosely by DFT, which in a few left the potential's cell as it was.", "A label such as Ca1 counts that element's sites, in the structure's order.", "The formation energy is relative to fcc Sr (ferromagnetic in r²SCAN, unlike the real metal; the moments lower that metal by about 8 meV per Sr atom), fcc Ca, grey Sn and O₂ molecules.", "Our list of phases has no other structure of this formula, so none was compared.", "The relaxed crystal is itself among the listed phases, one from the Materials Project.", "The gap in r²SCAN is typically 20 to 30% too narrow, by our tests."], "structure": {"cell": {"a": 5.567, "b": 7.949, "c": 5.7, "beta": 90.04}, "sites": [["Sr", "1a", -0.0007, 0, 0.0026], ["Ca", "1a", 0.474, 0, 0.4919], ["Ca", "1b", 0.5001, 0.5, 0.5897], ["Ca", "1b", 0.9777, 0.5, 0.0977], ["Sn", "2c", 0.4888, 0.2528, 0.0423], ["Sn", "2c", 0.9898, 0.252, 0.5448], ["O", "1a", 0.5668, 0, 0.0809], ["O", "1a", 0.8897, 0, 0.561], ["O", "1b", 0.0889, 0.5, 0.5109], ["O", "1b", 0.3877, 0.5, 1.0008], ["O", "2c", 0.1962, 0.2086, 0.2527], ["O", "2c", 0.2927, 0.1997, 0.7427], ["O", "2c", 0.6938, 0.305, 0.3367], ["O", "2c", 0.7903, 0.3024, 0.8414]], "relaxed_in": "r²SCAN", "before_relaxation": {"source": "a calculated one from the Materials Project", "space_group": "Pm", "cell": {"a": 5.638, "b": 8.051, "c": 5.768, "beta": 90.03}, "sites": [["Sr", "1a", 0, 0, 0], ["Ca", "1a", 0.4755, 0, 0.4919], ["Ca", "1b", 0.4985, 0.5, 0.5897], ["Ca", "1b", 0.9785, 0.5, 0.0945], ["Sn", "2c", 0.4888, 0.2527, 0.0424], ["Sn", "2c", 0.9895, 0.2522, 0.5435], ["O", "1a", 0.5703, 0, 0.0823], ["O", "1a", 0.8865, 0, 0.5642], ["O", "1b", 0.0912, 0.5, 0.505], ["O", "1b", 0.385, 0.5, 1], ["O", "2c", 0.1942, 0.2056, 0.2507], ["O", "2c", 0.2937, 0.1993, 0.741], ["O", "2c", 0.6905, 0.3054, 0.3391], ["O", "2c", 0.7914, 0.3047, 0.842]]}}, "values": {"formation_energy_eV_per_atom": -2.487, "energy_above_hull_meV_per_atom": 8, "cohesive_energy_eV_per_atom": 5.25, "band_gap_eV": 3.04, "gap_is_direct": false, "least_direct_gap_eV": 3.18, "density_g_per_cm3": 5.76, "volume_Å3_per_atom": 12.61, "magnetic_order": "none", "formation_energy_with_spin_orbit_eV_per_atom": -2.482, "band_gap_with_spin_orbit_eV": 3.05, "least_direct_gap_with_spin_orbit_eV": 3.18, "dimensions_of_bonding": 3, "is_polar": true, "nearest_neighbours_Å": {"Sn–O": 2.05, "Ca–O": 2.33, "Sr–O": 2.45}, "neighbours": {"Sr": "8 O at 2.45 to 2.82 Å [2 more O at 3.19 to 3.24 Å]", "Ca1 and Ca2": "8 O at 2.33 to 2.86 Å [1 more O at 3.28 to 3.31 Å]", "Ca3": "8 O at 2.35 to 2.76 Å", "Sn1 and Sn2": "6 O at 2.05 to 2.08 Å [SnO₆ octahedron, angles 86 to 94°]", "O1 and O2": "2 Sn at 2.07 to 2.08 Å (148 to 153° apart), 1 Ca at 2.35 to 2.40 Å and 1 Sr at 2.45 to 2.59 Å", "O3 and O4": "2 Sn at 2.06 Å (146 to 147° apart) and 2 Ca at 2.33 to 2.43 Å", "O5": "2 Sn at 2.05 Å (153° apart), 1 Sr at 2.45 Å and 2 Ca at 2.65 and 2.76 Å", "O6": "2 Sn at 2.07 Å (147° apart), 2 Ca at 2.36 and 2.79 Å and 1 Sr at 2.72 Å", "O7": "2 Sn at 2.07 Å (149° apart) and 3 Ca (1 at 2.38, 1 at 2.60 and 1 at 2.86 Å)", "O8": "2 Sn at 2.06 and 2.07 Å (149° apart), 2 Ca at 2.39 and 2.67 Å and 1 Sr at 2.82 Å"}, "shortest_distances_of_other_pairs_Å": {"Ca–Sn": 3.22, "Sr–Sn": 3.29, "Sr–Ca": 3.84, "Ca–Ca": 3.87, "Sn–Sn": 3.93}, "lowest_mixture_of_other_formulas": [{"formula": "CaSnO3", "space_group": "Pnma", "share_of_atoms": 0.75, "formation_energy_eV_per_atom": -2.5, "structure_is_from": "the Materials Project"}, {"formula": "SrSnO3", "space_group": "Pnma", "share_of_atoms": 0.25, "formation_energy_eV_per_atom": -2.482, "structure_is_from": "the Materials Project"}], "energy_above_that_mixture_meV_per_atom": 8}, "notes_on_the_results": {"notes": ["Through its 8 O, Sr shares faces with 2 Sn, edges with 4 Ca and 4 Sn, and corners with 6 Ca and 2 Sn. Through its 8 O, Ca1 shares faces with 2 Sn, edges with 2 Sr, 2 Ca and 4 Sn, and corners with 2 Sr, 4 Ca and 2 Sn. Through its 8 O, Ca2 shares faces with 2 Sn, edges with 4 Ca and 4 Sn, and corners with 4 Sr, 2 Ca and 2 Sn. Through its 8 O, Ca3 shares faces with 2 Sn, edges with 2 Sr, 2 Ca and 4 Sn, and corners with 6 Ca and 2 Sn. Through its 6 O, Sn1 shares faces with 2 Ca, edges with 2 Sr and 2 Ca, and corners with 2 Ca and 6 Sn (Sn–O–Sn 146 to 153°). Through its 6 O, Sn2 shares faces with 1 Sr and 1 Ca, edges with 4 Ca, and corners with 1 Sr, 1 Ca and 6 Sn (Sn–O–Sn 147 to 153°).", "No moments survive from a start with parallel spins.", "The band gap is indirect, from the zone-boundary point k = (0.5, 0, −0.5) to Γ. The least direct gap lies at Γ. Here k is in the reciprocal axes of the conventional cell."]}, "run_times": {"relaxation_and_ground_state": ["The learned potential PET-MAD, first guess at the structure, which DFT may not use (20 atoms): 20 s on 4 vCPUs (AMD EPYC).", "r²SCAN single point, 2 runs (20 atoms): 11 s (24 k-points) and 60 s (36 k-points, spin-polarised) on 4 vCPUs.", "r²SCAN single point (20 atoms, 150 k-points): 12 s on 16 vCPUs (AMD EPYC).", "r²SCAN relaxation (20 atoms, 36 k-points, 4 steps): 15 s on 4 vCPUs (AMD EPYC 9R45).", "r²SCAN single point with band energies (20 atoms, 36 k-points, bands at 105 k-points): 23 s on 16 vCPUs (AMD EPYC).", "r²SCAN single point with band energies (20 atoms, 36 k-points, bands at 12 k-points): 20 s on 4 vCPUs (AMD EPYC).", "r²SCAN+SOC single point with band energies (20 atoms, 24 k-points, bands at 14 k-points): 26 s on 16 vCPUs (AMD EPYC).", "Together these used 25 vCPU-minutes."]}}